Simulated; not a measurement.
{"formula": "Al(NH3)3Cl3", "space_group": "P-1", "property": "refractive index and optical absorption", "method": {"name": "r²SCAN+rVV10 by independent particles, moved to HSE06's gap, without excitons, local fields, phonons or spin–orbit coupling", "program": "dft", "known_error": "In our tests on three crystals of molecules or rare-gas atoms the refractive index was 6 to 9% too high, partly because their relaxed cells are denser than the measured ones."}, "notes": ["The onsets rest on HSE06's gap, which is too narrow in such crystals, and leave out excitons, which lower a real edge and so take back much of that error, or reverse it. In our two tests, that gap lay 0.3 and 0.4 eV above the measured edge of absorption.", "The remaining notes are on the crystal's structure and ground state.", "In a crystal of molecules, the gap in r²SCAN+rVV10 was typically 35 to 45% narrower than by G₀W₀ in our tests."], "structure": {"cell": {"a": 5.675, "b": 6.457, "c": 9.38, "alpha": 86.32, "beta": 87.11, "gamma": 84.48}, "sites": [["Al", "1a", 0, 0, 0], ["Al", "1h", 0.5, 0.5, 0.5], ["N", "2i", 0.1777, 0.9899, 0.8076], ["N", "2i", 0.2068, 0.7503, 0.0736], ["N", "2i", 0.2721, 0.3253, 0.4243], ["H", "2i", 0.0702, 0.0417, 0.7262], ["H", "2i", 0.1105, 0.332, 0.4778], ["H", "2i", 0.1455, 0.6101, 0.0591], ["H", "2i", 0.2419, 0.8415, 0.7846], ["H", "2i", 0.2326, 0.7521, 0.1808], ["H", "2i", 0.24, 0.3594, 0.3189], ["H", "2i", 0.316, 0.0803, 0.7984], ["H", "2i", 0.3325, 0.1708, 0.4304], ["H", "2i", 0.3739, 0.7439, 0.0264], ["Cl", "2i", 0.2578, 0.8049, 0.4273], ["Cl", "2i", 0.2636, 0.2139, 0.0855], ["Cl", "2i", 0.2938, 0.4893, 0.722]], "relaxed_in": "r²SCAN+rVV10", "starting_structure": "a guess, made by putting other elements into another crystal's structure, and relaxing or resizing it with learned potentials"}, "values": {"refractive_index_at_long_wavelengths": 1.65, "electronic_permittivity": 2.71, "refractive_index_at_589_nm": 1.66, "refractive_index_at_589_nm_by_polarisation": {"at 39° from a": 1.66, "at 42° from c": 1.66, "at 9° from b": 1.67}, "birefringence_at_long_wavelengths": 0.014, "birefringence_at_589_nm": 0.014, "abbe_number": 57, "onset_of_direct_absorption_at_1_per_μm_eV": 6.79, "onset_above_band_gap_eV": 0.33, "onset_of_direct_absorption_at_10_per_μm_eV": 7.59, "direct_absorption_at_589_nm_per_μm": 0, "efficiency_of_an_ideal_solar_cell_0.5_μm_thick_by_direct_absorption_percent": 0.0}, "ground_state": {"method": "r²SCAN+rVV10", "program": "dft", "energy_above_hull_meV_per_atom": 0, "magnetic_order": "none"}, "notes_on_the_results": {"notes": ["Every transition is moved up by 0.87 eV, which makes the least direct gap 6.55 eV, as in HSE06. The band gap in HSE06 is 6.46 eV, and without phonons nothing is absorbed between the two.", "The transition across r²SCAN+rVV10's least direct gap, at Γ, is forbidden or nearly so: its Kane energy 2|p|²/m is under 0.01 eV. The first transition at that point whose mean Kane energy is 1 eV or more lies 0.16 eV higher.", "Some polarisation reaches 1 per μm at 6.73 eV, and at 6.88 eV all of them do, a spread of 0.15 eV. The first polarisation lies at 54° from c and the last at 35° from b, 89° apart.", "Up to 14 eV, the mean ε₂, smoothed by 0.1 eV, has a peak of 4.3 at 10.4 eV."]}, "run_times": {"this_property": ["HSE06 single point with band energies (32 atoms, 18 k-points, bands at 6 k-points): 15 s on 16 vCPUs (Intel Xeon).", "r²SCAN+rVV10 single point with independent-particle optics (32 atoms, 60 k-points, 134 bands, k·p interpolation between the k-points): 49 s on 16 vCPUs (Intel Xeon).", "r²SCAN+rVV10 single point with independent-particle optics (32 atoms, 60 k-points, 1 k-point for the optics, 58 empty bands): 21 s on 16 vCPUs (Intel Xeon).", "Together these used 23 vCPU-minutes."]}}